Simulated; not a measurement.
{"material": "amorphous SiO₂/largely crystalline HfO₂ with an oxide layer of 75% Li and 25% V", "family": "dipole layers between amorphous silica and largely crystalline hafnia", "design": {"dopant": "V", "codopant": "Li", "share": 75}, "added_cations_1e14_per_cm2": {"Li": 5.44, "V": 1.81}, "method": "Learned potentials made this structure. NEP89 quenched the two films, and PET-MAD relaxed them, and then, with every mass set to 25 u, melted the middle of the stack at 5000 K, held it at 3200 K for 4.5 ps, cooled it to 1400 K in 9 ps and then to 100 K, and relaxed it. r²SCAN at 500 eV (PAW, Γ point, dipole correction) then relaxed it for up to 12 steps, towards 0.12 eV/Å. Atoms tagged 0 stayed where the potentials put them, and those tagged 2 moved as one body. The undoped stacks' and crystalline oxides' values were calculated beforehand in the DFT code, with the same PAW files. A threshold shift is the vacuum step of a blank, which is the same stack with a layer of HfO₂, less this stack's.", "check_against_measurements": "This method missed its check: for six elements, differences between mean shifts were 0.32 V off, where 0.25 was allowed and predicting no change gives 0.44. That supports a large change's direction, and not its size. The other quantities are unchecked. No measured shift was compared for Li. No measured shift was compared for V.", "limits": "There is no silicon channel, gate metal or fixed charge, and the layer was put at the interface by hand. The potentials have no explicit long-range electrostatics. PET-MAD's energies favour large dipoles more than r²SCAN's do, so it probably exaggerates differences between layers. The slab's free faces can set its gap. The melt's height is fixed by an assumed volume for each oxide, which the added thickness mostly repeats.", "note": "This is one small glass. Its step scatters from glass to glass by 0.6 to 1.2 V, depending on the layer, so only the mean of many is a prediction. A state's shares are as the DFT code divides it among the atoms, and another division would give other shares.", "zero_of_the_shifts": "The blank only adds HfO₂ to HfO₂, which should shift nothing, yet its vacuum step lies 0.26 ± 0.05 V from that of the stack with no layer, for an unknown cause. So the zero of these shifts is unsure by about that much, and those from the blank were mostly more negative than the measured ones.", "threshold_shift_of_all_cells_V": {"mean": -0.813, "standard_error": 0.087, "cells": 126, "mean_from_the_stack_with_no_layer": -0.547}, "r2SCAN": {"vacuum_step_hafnia_less_silica_eV": -0.852, "slab_gap_eV": 2.309, "highest_filled_state_shares": {"O": 0.93, "Si": 0.03, "Hf": 0.0, "Li": 0.03, "V": 0.0}, "lowest_empty_state_shares": {"O": 0.25, "Si": 0.0, "Hf": 0.03, "Li": 0.0, "V": 0.72}, "threshold_shift_V": -0.164, "largest_force_left_eV_per_angstrom": 0.074, "dopants": {"Li": {"effective_coordination_number": 3.06, "oxygen_bond_angstrom": 1.974, "share_of_its_oxygens_on_Si": 0.5, "share_of_its_oxygens_on_Hf": 0.44}, "V": {"effective_coordination_number": 3.57, "oxygen_bond_angstrom": 1.708, "share_of_its_oxygens_on_Si": 0.33, "share_of_its_oxygens_on_Hf": 0.44}}, "Si_O_Si_bridges": 43, "oxygens_on_one_Si": 11, "O_O_bonds": 0}, "structure_from_the_learned_potentials": {"cell_angstrom": [10.5, 10.5, 28.0], "elements": "O Si O O O Si Si Si Si O O Si O O O O Si O O O O O O Si O Si O O O O O Si O O O O Si O O Si O O Si O Si Si O O O Si Si Si Si O Si Si O Si O O O Si Si O O O O O O O O O O Hf O O O Hf Hf Hf O O O Hf O O O O Hf Hf Hf Hf O Hf Hf O O O O O Hf Hf O O O Hf Hf Hf O O O O O O O Hf O O O O O O O Hf O O Hf Hf Hf O O Hf O O O O Hf O O O O O O Hf Li V O O Li Li Li O O O O Li V O Li O", "tags": "1001110111111100000110001101011101111010101110000101000111010000011100012222111221212111111121221122212122212222111211122112121221112211221122121111111111111111", "positions_angstrom": [[3.385, 7.907, 10.987], [4.524, 10.298, 5.802], [1.972, 4.996, 6.348], [3.243, 10.317, 9.894], [2.232, 4.877, 11.212], [3.926, 0.348, 13.495], [3.104, 3.962, 6.918], [10.226, 7.916, 12.196], [5.008, 7.929, 10.79], [1.278, 8.886, 9.733], [3.708, 6.666, 16.961], [1.593, 1.904, 14.328], [3.188, 9.994, 12.35], [7.643, 2.371, 9.453], [4.598, 0.019, 7.44], [3.506, 0.895, 5.139], [0.924, 6.164, 6.813], [7.426, 4.479, 6.195], [9.435, 8.549, 8.512], [0.029, 7.037, 13.526], [6.493, 1.343, 11.416], [1.912, 10.171, 6.743], [0.801, 6.593, 8.382], [9.848, 1.529, 6.146], [8.65, 8.374, 12.413], [7.178, 7.851, 12.898], [3.828, 8.836, 5.578], [7.666, 0.342, 14.543], [4.62, 3.964, 6.251], [1.573, 2.806, 15.61], [6.965, 2.973, 13.444], [0.162, 7.814, 9.329], [3.237, 8.404, 8.096], [4.529, 1.762, 12.965], [6.979, 6.214, 12.712], [2.001, 8.137, 14.993], [2.383, 9.273, 10.996], [7.57, 10.186, 7.395], [5.536, 2.576, 15.639], [2.565, 8.672, 6.622], [2.089, 2.808, 13.048], [9.697, 3.078, 6.553], [6.525, 9.796, 15.04], [5.367, 6.325, 10.637], [6.247, 5.332, 11.56], [2.15, 1.126, 6.022], [9.974, 0.565, 7.459], [9.91, 5.659, 6.429], [6.497, 2.114, 6.782], [5.822, 2.482, 12.39], [7.138, 0.727, 6.212], [7.954, 1.334, 10.645], [8.919, 4.444, 6.901], [8.658, 4.427, 8.519], [4.135, 9.626, 8.725], [7.383, 3.932, 9.293], [5.362, 8.833, 9.482], [1.161, 6.779, 14.694], [6.092, 4.233, 8.397], [0.964, 9.01, 12.125], [2.488, 2.455, 6.918], [8.942, 10.105, 8.277], [6.124, 3.7, 6.854], [1.508, 7.546, 6.139], [8.492, 1.073, 5.367], [7.504, 4.689, 10.724], [8.574, 0.078, 9.83], [10.175, 7.131, 10.744], [3.309, 4.565, 8.383], [6.03, 0.002, 5.266], [0.724, 1.404, 5.289], [5.337, 3.955, 11.761], [3.538, 2.667, 21.043], [5.288, 3.784, 21.325], [0.041, 5.194, 20.843], [5.281, 5.155, 22.794], [8.962, 6.538, 18.763], [6.891, 0.008, 18.699], [7.121, 5.622, 18.675], [7.041, 1.201, 22.434], [7.038, 10.444, 20.852], [8.69, 9.612, 19.101], [1.787, 10.405, 22.806], [5.239, 2.659, 17.732], [7.035, 7.918, 21.035], [5.339, 9.185, 19.139], [0.689, 6.447, 16.204], [8.523, 3.148, 15.332], [1.863, 8.002, 17.132], [3.458, 0.099, 18.715], [0.095, 5.446, 18.757], [1.842, 2.768, 17.571], [3.526, 5.195, 20.843], [8.865, 2.963, 17.381], [8.791, 3.783, 21.328], [8.784, 5.158, 22.795], [1.838, 9.216, 19.191], [5.301, 4.037, 19.199], [8.793, 10.405, 22.804], [5.288, 10.406, 22.807], [5.285, 9.036, 21.335], [3.537, 5.432, 18.708], [3.535, 10.443, 20.851], [1.762, 6.58, 18.678], [0.04, 2.668, 21.045], [3.531, 6.446, 22.428], [1.788, 3.785, 21.331], [0.119, 10.36, 18.681], [0.04, 10.446, 20.847], [0.034, 7.92, 21.038], [5.292, 2.348, 22.854], [1.78, 7.598, 22.858], [8.686, 3.996, 19.158], [5.251, 6.55, 19.028], [3.569, 1.568, 17.303], [3.539, 1.198, 22.434], [5.981, 8.475, 11.976], [6.983, 7.073, 17.255], [7.244, 1.719, 17.749], [1.791, 2.348, 22.861], [5.286, 7.596, 22.856], [0.091, 4.044, 17.364], [5.227, 1.185, 19.116], [7.033, 6.448, 22.424], [10.454, 4.356, 12.656], [7.031, 5.194, 20.839], [5.213, 7.915, 17.502], [8.786, 9.036, 21.331], [0.04, 1.197, 22.435], [10.082, 1.44, 17.559], [6.405, 9.679, 16.677], [8.767, 1.79, 13.856], [7.042, 2.669, 21.04], [8.781, 7.598, 22.855], [3.531, 9.239, 17.211], [1.852, 4.055, 19.231], [1.784, 9.036, 21.331], [3.534, 7.919, 21.044], [0.14, 9.026, 17.221], [3.556, 4.037, 17.258], [1.785, 5.156, 22.805], [8.789, 2.348, 22.861], [6.964, 4.237, 17.056], [0.034, 6.45, 22.428], [9.219, 3.923, 11.451], [1.597, 4.462, 12.694], [2.663, 0.677, 14.478], [1.724, 1.213, 18.896], [3.517, 3.922, 10.078], [1.646, 9.563, 13.859], [2.623, 6.044, 9.36], [5.668, 5.046, 14.823], [8.946, 1.926, 11.782], [6.939, 8.323, 14.428], [2.114, 5.567, 14.058], [8.842, 7.983, 17.54], [6.593, 3.794, 15.26], [5.08, 10.126, 14.363], [3.662, 5.207, 15.596], [0.144, 1.228, 14.057]]}, "structure_after_r2SCAN": {"cell_angstrom": [10.5, 10.5, 28.0], "elements": "O Si O O O Si Si Si Si O O Si O O O O Si O O O O O O Si O Si O O O O O Si O O O O Si O O Si O O Si O Si Si O O O Si Si Si Si O Si Si O Si O O O Si Si O O O O O O O O O O Hf O O O Hf Hf Hf O O O Hf O O O O Hf Hf Hf Hf O Hf Hf O O O O O Hf Hf O O O Hf Hf Hf O O O O O O O Hf O O O O O O O Hf O O Hf Hf Hf O O Hf O O O O Hf O O O O O O Hf Li V O O Li Li Li O O O O Li V O Li O", "tags": "1001110111111100000110001101011101111010101110000101000111010000011100012222111221212111111121221122212122212222111211122112121221112211221122121111111111111111", "positions_angstrom": [[3.371, 7.838, 10.919], [4.524, 10.298, 5.802], [1.972, 4.996, 6.348], [3.232, 10.293, 9.892], [2.24, 4.812, 11.148], [3.881, 0.276, 13.436], [3.104, 3.962, 6.918], [10.191, 7.821, 12.166], [4.996, 7.866, 10.732], [1.251, 8.881, 9.719], [3.627, 6.538, 16.841], [1.515, 1.79, 14.202], [3.146, 9.899, 12.314], [7.657, 2.339, 9.379], [4.598, 0.019, 7.44], [3.506, 0.895, 5.139], [0.924, 6.164, 6.813], [7.426, 4.479, 6.195], [9.435, 8.549, 8.512], [-0.038, 6.904, 13.471], [6.427, 1.289, 11.292], [1.912, 10.171, 6.743], [0.801, 6.593, 8.382], [9.848, 1.529, 6.146], [8.614, 8.28, 12.374], [7.141, 7.757, 12.848], [3.828, 8.836, 5.578], [7.617, 0.232, 14.446], [4.62, 3.964, 6.251], [1.461, 2.719, 15.466], [6.902, 2.872, 13.343], [0.146, 7.8, 9.319], [3.237, 8.404, 8.096], [4.472, 1.678, 12.867], [6.927, 6.125, 12.681], [1.94, 7.99, 14.915], [2.365, 9.205, 10.968], [7.57, 10.186, 7.395], [5.499, 2.402, 15.511], [2.565, 8.672, 6.622], [2.017, 2.676, 12.91], [9.697, 3.078, 6.553], [6.474, 9.701, 14.956], [5.369, 6.268, 10.567], [6.21, 5.26, 11.511], [2.15, 1.126, 6.022], [9.974, 0.565, 7.459], [9.91, 5.659, 6.429], [6.497, 2.114, 6.782], [5.757, 2.406, 12.29], [7.138, 0.727, 6.212], [7.912, 1.304, 10.585], [8.919, 4.444, 6.901], [8.658, 4.427, 8.519], [4.135, 9.626, 8.725], [7.383, 3.901, 9.27], [5.36, 8.81, 9.453], [1.09, 6.637, 14.636], [6.092, 4.233, 8.397], [0.934, 8.902, 12.102], [2.488, 2.455, 6.918], [8.942, 10.105, 8.277], [6.124, 3.7, 6.854], [1.508, 7.546, 6.139], [8.492, 1.073, 5.367], [7.492, 4.614, 10.718], [8.565, 0.046, 9.82], [10.157, 7.072, 10.7], [3.309, 4.565, 8.383], [6.03, 0.002, 5.266], [0.724, 1.404, 5.289], [5.281, 3.883, 11.661], [3.443, 2.548, 20.897], [5.193, 3.664, 21.178], [-0.054, 5.074, 20.696], [5.186, 5.035, 22.647], [8.88, 6.409, 18.615], [6.8, -0.106, 18.579], [7.036, 5.497, 18.547], [6.946, 1.081, 22.288], [6.944, 10.324, 20.706], [8.592, 9.47, 18.962], [1.692, 10.285, 22.66], [5.161, 2.53, 17.595], [6.94, 7.798, 20.889], [5.251, 9.074, 19.004], [0.603, 6.305, 16.138], [8.464, 3.051, 15.215], [1.788, 7.888, 17.056], [3.367, -0.017, 18.569], [0.013, 5.323, 18.608], [1.777, 2.657, 17.424], [3.431, 5.075, 20.697], [8.77, 2.837, 17.256], [8.697, 3.663, 21.181], [8.69, 5.038, 22.648], [1.743, 9.092, 19.034], [5.217, 3.926, 19.05], [8.698, 10.285, 22.658], [5.194, 10.286, 22.661], [5.191, 8.916, 21.188], [3.461, 5.305, 18.57], [3.44, 10.324, 20.704], [1.687, 6.455, 18.58], [-0.054, 2.548, 20.899], [3.437, 6.326, 22.282], [1.694, 3.665, 21.185], [0.003, 10.226, 18.524], [-0.055, 10.326, 20.7], [-0.061, 7.8, 20.892], [5.197, 2.228, 22.708], [1.686, 7.478, 22.712], [8.584, 3.881, 19.019], [5.166, 6.441, 18.907], [3.49, 1.445, 17.159], [3.444, 1.079, 22.288], [5.957, 8.399, 11.929], [6.892, 6.933, 17.111], [7.149, 1.609, 17.65], [1.696, 2.228, 22.715], [5.191, 7.476, 22.71], [0.004, 3.886, 17.25], [5.128, 1.07, 18.982], [6.938, 6.328, 22.277], [10.441, 4.304, 12.545], [6.936, 5.074, 20.692], [5.134, 7.784, 17.381], [8.691, 8.916, 21.184], [-0.055, 1.077, 22.288], [9.912, 1.268, 17.404], [6.34, 9.573, 16.581], [8.708, 1.69, 13.779], [6.947, 2.549, 20.894], [8.687, 7.478, 22.709], [3.456, 9.115, 17.08], [1.78, 3.928, 19.084], [1.689, 8.916, 21.185], [3.439, 7.799, 20.898], [0.056, 8.904, 17.063], [3.485, 3.915, 17.107], [1.69, 5.036, 22.659], [8.694, 2.229, 22.715], [6.871, 4.122, 16.914], [-0.061, 6.33, 22.282], [9.243, 3.844, 11.319], [1.577, 4.356, 12.608], [2.611, 0.595, 14.409], [1.609, 1.082, 18.704], [3.548, 3.859, 10.058], [1.624, 9.438, 13.826], [2.575, 5.97, 9.426], [5.528, 4.876, 14.686], [8.887, 1.901, 11.725], [6.882, 8.222, 14.372], [2.052, 5.433, 13.996], [8.736, 7.853, 17.379], [6.508, 3.667, 15.141], [5.038, 10.047, 14.279], [3.598, 5.092, 15.481], [0.08, 1.093, 13.927]]}, "run_times": ["melt and quench of 2 cells with the learned potential PET-MAD, 64 runs (160 atoms): 2,052 to 5,844 s each on 4 vCPUs (AMD EPYC, Intel Xeon).", "r²SCAN relaxation, 127 runs (160 atoms): 99 to 671 s each on 16 vCPUs (AMD EPYC, Intel Xeon).", "HSE06 single point, 4 runs (160 atoms): 463 to 882 s each on 16 vCPUs (AMD EPYC, Intel Xeon)."]}